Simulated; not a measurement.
{"formula": "Sc3Pt2Au", "space_group": "P4/mmm", "property": "surface energy and work function", "of": {"face": "(0 0 1)", "termination": "half a plane of Au, with Sc at 1.78 Å beneath it as cut"}, "method": {"name": "r²SCAN on a slab", "program": "dft", "known_error": "In our r²SCAN tests, work functions were 0.2 eV too low on average and up to 0.7 (37 faces of 16 crystals), and five elements' mean surface energies within 21% of measurement; compounds' are untested."}, "notes": ["The surface stress is rough: in our test on one face of a metal, it went from 0.8 to 1.9 N/m with the mesh and the thickness.", "The cut leaves half of one plane on each side, and a face that ends in a whole plane can have very different values.", "The cut breaks 36.8 Sc–Au (2.93 Å), 18.4 Au–Au (3.30 Å), 9.2 Pt–Au (3.41 Å) and 9.2 Sc–Sc (3.56 Å) bonds per nm², for the two new faces together.", "The slab is bare and stoichiometric. A learned potential (PET-OMat) chose its cut and starting positions, from which r²SCAN relaxed it. A reconstruction may have been missed, and no other thickness was tried.", "The values leave out spin–orbit coupling."], "values": {"surface_energy_J_per_m2": 1.41, "work_function_eV": 4.3, "tensile_surface_stress_averaged_over_directions_N_per_m": 1.2, "outer_atoms_move_out_from_slab_middle_A": {"Au": -0.16}}, "structure": {"cell": {"a": 3.296, "c": 10.082}, "sites": [["Sc", "1a", 0, 0, 0], ["Sc", "2g", 0, 0, 0.3236], ["Pt", "2h", 0.5, 0.5, 0.1621], ["Au", "1d", 0.5, 0.5, 0.5]], "relaxed_in": "r²SCAN", "starting_structure": "a calculated one from the Alexandria database", "slab": {"atoms": 24, "thickness_A": 20.2, "surface_cell": {"a": 4.66, "b": 4.66, "gamma": 90.0}}}, "ground_state": {"method": "r²SCAN", "program": "dft", "energy_above_hull_meV_per_atom": 7, "magnetic_order": "none"}, "notes_on_the_results": {"notes": ["Another cut of this face gives 1.5 J/m², as the mean of its two sides."]}, "run_times": {"this_property": ["The learned potential PET-OMat, first guess at the structure, which DFT may not use (6 atoms): 8 s on 4 vCPUs (AMD EPYC).", "The learned potential PET-OMat, screening and relaxations of candidate slabs, 3 runs (at most 112 atoms): from 17 s (1 face) to 2.2 min (14 faces) on 16 vCPUs (Intel Xeon), summing to 3.3 min.", "r²SCAN relaxation in a fixed cell, 5 runs (cell with vacuum): from 9 s (12 atoms, 121 k-points, 4 steps) to 2.5 min (60 atoms, 36 k-points, 7 steps) on 16 vCPUs, summing to 7.2 min.", "r²SCAN single point, 6 runs: from 13 s (12 atoms, 1,620 k-points) to 2.8 min (30 atoms, 102 k-points, cell with vacuum) on 16 vCPUs, summing to 8.8 min.", "r²SCAN single point, 4 runs: from 22 s (6 atoms, 2,023 k-points) to 80 s (12 atoms, 289 k-points, cell with vacuum) on 4 vCPUs (Intel Xeon), summing to 3.4 min.", "Together these used 5.4 vCPU-hours.", "These runs were for 5 cuts of its faces together."]}}